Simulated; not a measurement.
{"formula": "TlInGeF6", "space_group": "P3m1", "property": "effective masses", "method": {"name": "r²SCAN without spin–orbit coupling or phonons, as the bare bands' conductivity masses, averaged over each edge's carriers at 300 K", "program": "The DFT code and BoltzTraP2 26.3.1"}, "notes": ["A carrier's mass is the harmonic mean over directions.", "The distance to the next band is the least at one k-point, among the states within 0.1 eV of the edge.", "Spin–orbit coupling on its heavy atoms can change the masses markedly.", "The remaining notes are on the crystal's structure and ground state.", "Without spin–orbit coupling, the gap in r²SCAN of a halide of Tl or Pb is typically about 10% too narrow.", "With spin–orbit coupling a gap in r²SCAN is usually too narrow, so it needn't be nearer the real one than the gap without."], "caution": "Some of these results are doubtful; see the notes after them.", "values": {"electron_mass_mₑ": 0.56, "electron_masses_by_direction_mₑ": {"in the ab plane": 0.5, "along c": 0.71}, "electron_density_of_states_mass_mₑ": 0.87, "effective_density_of_conduction_states_at_300_K_per_cm3": 2.1e+19, "conduction_bottom_at": "K", "distance_to_the_next_conduction_band_eV": 1.6, "hole_mass_mₑ": 3.1, "hole_masses_by_direction_mₑ": {"in the ab plane": 2.4, "along c": 8.7}, "hole_density_of_states_mass_mₑ": 6.2, "effective_density_of_valence_states_at_300_K_per_cm3": 3.9e+20, "valence_top_at": "H", "distance_to_the_next_valence_band_eV": 1.26}, "structure": {"cell": {"a": 5.834, "c": 4.905}, "sites": [["Tl", "1a", 0, 0, 0], ["In", "1b", "1/3", "2/3", 0.4226], ["Ge", "1c", "2/3", "1/3", 0.6698], ["F", "3d", 0.5185, 0.4815, 0.8759], ["F", "3d", 0.8143, 0.1857, 0.4608]], "relaxed_in": "r²SCAN", "starting_structure": "a calculated one from the Alexandria database"}, "ground_state": {"method": "r²SCAN", "program": "dft", "energy_above_hull_meV_per_atom": 81, "magnetic_order": "none"}, "notes_on_the_results": {"on_the_method": {"known_error": "We have no test on bands as narrow as its holes', whose masses depend strongly on the functional, and whose real carriers often hop as small polarons."}}, "run_times": {"this_property": ["r²SCAN single point with band energies, 2 runs (9 atoms, 80 k-points): 17 s (bands at 66 k-points) and 18 s (bands at 53 k-points) on 4 vCPUs (Intel Xeon).", "r²SCAN single point with band energies, 3 runs (9 atoms, 80 k-points): from 7 s to 16 s (both of those: bands at 320 k-points) on 16 vCPUs (Intel Xeon), summing to 32 s.", "BoltzTraP2, band interpolation and Boltzmann transport (9 atoms, 2 bands, 306 irreducible k-points): 4 s on 4 vCPUs (AMD EPYC).", "Together these used 11 vCPU-minutes."]}}